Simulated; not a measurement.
{"formula": "Ca2IrPtN", "space_group": "P4/mmm", "property": "relaxed structure and formation energy", "method": {"name": "r²SCAN", "program": "our DFT code", "known_error": "On compounds other than oxides and halides in our tests, it missed measured formation enthalpies by 0.06 eV per atom and volumes by 1.6% on average. Its competing phases and elements may have used any of our builds. Put on one zero, their energies agreed within 0.13 meV per atom in nine of ten, but about one magnetic run in fifty ended in another state."}, "notes": ["A learned potential took the relaxation's first steps, and DFT finished it. No distortion of lower symmetry was looked for, except any that an order of spins or orbitals brings, so the crystal may be unstable against one.", "The values with spin–orbit coupling rest on a further run, with no atom moved. All the others leave it out. In our tests on six compounds, our DFT code and VASP differed by 0.01 eV per atom on average in the coupling's effect on the formation energy.", "The hull is built from a list of measured and predicted phases of these elements, in the same method. Most of those were relaxed by a learned potential and then loosely by DFT, which in a few left the potential's cell as it was.", "In our tests the cohesive energies of 22 transition metals missed by 0.4 eV per atom on average, and a compound carries its elements' errors in proportion.", "The states at the Fermi level are averaged over about 0.1 eV.", "The formation energy is relative to fcc Ca, fcc Ir, fcc Pt and N₂ molecules.", "Our list of phases has no other structure of this formula, so none was compared."], "structure": {"cell": {"a": 5.005, "c": 3.703}, "sites": [["Ca", "2e", 0, 0.5, 0.5], ["Ir", "1a", 0, 0, 0], ["Pt", "1c", 0.5, 0.5, 0], ["N", "1b", 0, 0, 0.5]], "relaxed_in": "r²SCAN", "before_relaxation": {"source": "a calculated one from the Alexandria database", "space_group": "P4/mmm", "cell": {"a": 5.066, "c": 3.724}, "sites": [["Ca", "2e", 0, 0.5, 0.5], ["Ir", "1a", 0, 0, 0], ["Pt", "1c", 0.5, 0.5, 0], ["N", "1b", 0, 0, 0.5]]}}, "values": {"formation_energy_eV_per_atom": -0.784, "energy_above_hull_meV_per_atom": 70, "cohesive_energy_eV_per_atom": 5.14, "band_gap_eV": 0.0, "states_at_fermi_level_per_eV_per_atom": 0.28, "unenhanced_sommerfeld_coefficient_mJ_per_K2_per_mol_of_atoms": 0.65, "density_g_per_cm3": 8.62, "volume_Å3_per_atom": 18.55, "magnetic_order": "none", "formation_energy_with_spin_orbit_eV_per_atom": -0.748, "band_gap_with_spin_orbit_eV": 0.0, "states_at_fermi_level_with_spin_orbit_per_eV_per_atom": 0.28, "dimensions_of_bonding": 3, "is_polar": false, "nearest_neighbours_Å": {"Ir–N": 1.85, "Ca–N": 2.5, "Ca–Pt": 3.11}, "neighbours": {"Ca": "2 N at 2.50 Å (180° apart), 4 Ir at 3.11 Å and 4 Pt at 3.11 Å", "Ir": "2 N at 1.85 Å (180° apart), 8 Ca at 3.11 Å and 4 Pt at 3.54 Å", "Pt": "8 Ca at 3.11 Å and 4 Ir at 3.54 Å", "N": "2 Ir at 1.85 Å (180° apart) and 4 Ca at 2.50 Å [NIr₂Ca₄ octahedron]"}, "shortest_distances_of_other_pairs_Å": {"Ca–Ca": 3.54, "Ir–Ir": 3.7, "Pt–Pt": 3.7}, "lowest_mixture_of_other_formulas": [{"formula": "CaPt2", "space_group": "Fd-3m", "share_of_atoms": 0.3, "formation_energy_eV_per_atom": -1.024, "structure_is_from": "the Materials Project"}, {"formula": "CaIrN", "space_group": "P4_2/mmc", "share_of_atoms": 0.3, "formation_energy_eV_per_atom": -0.755, "structure_is_from": "OQMD"}, {"formula": "Ca3N2", "space_group": "Ia-3", "share_of_atoms": 0.25, "formation_energy_eV_per_atom": -0.953, "structure_is_from": "the Materials Project"}, {"formula": "CaIr2", "space_group": "P6_3/mmc", "share_of_atoms": 0.15, "formation_energy_eV_per_atom": -0.545, "structure_is_by_analogy": true}], "energy_above_that_mixture_meV_per_atom": 70}, "notes_on_the_results": {"notes": ["No lower state came from starting with parallel or opposed spins."]}, "run_times": {"relaxation_and_ground_state": ["The learned potential PET-MAD, first guess at the structure, which DFT may not use (5 atoms): 13 s on 4 vCPUs (AMD EPYC).", "Our DFT code, r²SCAN single point, 12 runs: from 7 s (5 atoms, 96 k-points, spin-polarised) to 23 s (10 atoms, 192 k-points, spin-polarised, light settings) on 4 vCPUs (AMD EPYC), summing to 2.3 min.", "Our DFT code, r²SCAN relaxation (5 atoms, 384 k-points, 5 steps): 12 s on 4 vCPUs (AMD EPYC).", "Our DFT code, r²SCAN single point with band energies (5 atoms, 448 k-points, bands at 228 k-points): 12 s on 4 vCPUs (AMD EPYC).", "Our DFT code, r²SCAN single point with density of states (5 atoms, 250 k-points, 2,000-point k-mesh for the density of states): 16 s on 4 vCPUs (AMD EPYC).", "Our DFT code, r²SCAN+SOC single point with density of states (5 atoms, 250 k-points, 2,000-point k-mesh for the density of states): 17 s on 16 vCPUs (AMD EPYC).", "Together these used 17 vCPU-minutes."]}}